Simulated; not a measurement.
{"formula": "AcIn(PO4)2", "space_group": "P-3", "property": "spin–orbit splittings at the band edges", "method": {"name": "r²SCAN with spin–orbit coupling", "program": "dft", "known_error": "In our tests on 11 semiconductors with no atom heavier than tellurium, r²SCAN's split-off energies were typically 5% under the measured ones (in Carrier and Wei, arXiv:cond-mat/0403409), while its gaps are usually too narrow, and its spin splittings have had only one test against measurement (Sakano et al., arXiv:1205.3005)."}, "notes": ["The bands, and so the gap, were made self-consistent with spin–orbit coupling, with no atom moved.", "The crystal has an inversion, which with time reversal keeps every level twofold, so no band's spins are split.", "The remaining notes are on the crystal's structure and ground state.", "The gap in r²SCAN is typically 20 to 30% too narrow, by our tests."], "structure": {"cell": {"a": 5.003, "c": 7.397}, "sites": [["In", "1a", 0, 0, 0], ["Ac", "1b", 0, 0, 0.5], ["P", "2d", "1/3", "2/3", 0.2558], ["O", "2d", "1/3", "2/3", 0.4636], ["O", "6g", 0.0784, 0.3466, 0.1938]], "relaxed_in": "r²SCAN", "starting_structure": "a calculated one from the Alexandria database"}, "values": {"r²SCAN_gap_without_the_coupling_eV": 5.17, "r²SCAN_gap_with_the_coupling_eV": 5.14, "valence_top_at": "A", "conduction_bottom_at": "Γ", "valence_spin_splitting_meV": 0, "valence_spin_splitting_coefficient_α_eV_Å": 0, "conduction_spin_splitting_meV": 0, "conduction_spin_splitting_coefficient_α_eV_Å": 0}, "ground_state": {"method": "r²SCAN", "program": "dft", "energy_above_hull_meV_per_atom": 30, "magnetic_order": "none"}, "notes_on_the_results": {"notes": ["Without the coupling, neither edge is a threefold level that lies clear of the other bands, so no split-off energy is given."]}, "run_times": {"this_property": ["r²SCAN+SOC single point with band energies (12 atoms, 75 k-points, with a search for the band edges over many further k-points): 40 s on 16 vCPUs (AMD EPYC)."]}}